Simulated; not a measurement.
{"formula": "BaAu2O4", "space_group": "I4_1/a", "property": "surface energy and band edges", "of": {"face": "(0 0 1)", "terminations": ["Ba, with 2 O at 0.47 Å beneath it as cut", "2 O, with 2 Au at 0.81 Å beneath it as cut"]}, "method": {"name": "r²SCAN on a slab", "program": "dft"}, "notes": ["The slab's two sides differ, so its energy and stress are their means, and any pair of numbers is in the order of the terminations.", "The slab is bare and stoichiometric. A learned potential (PET-OMat) chose its cut.", "The values leave out spin–orbit coupling.", "The remaining notes are on the crystal's structure and ground state.", "In our tests on compounds of Rh, Ir, Pd, Pt or Au with oxygen or a halogen, the gap in r²SCAN was typically 30 to 50% narrower than HSE06's, which may itself be too wide."], "caution": "Some of these results are doubtful; see the notes after them.", "values": {"mean_surface_energy_J_per_m2": null, "ionisation_energy_eV": null, "electron_affinity_eV": null}, "structure": {"origin_choice": 2, "cell": {"a": 6.472, "c": 10.27}, "sites": [["Ba", "4a", 0, 0.25, 0.125], ["Au", "8d", 0, 0, 0.5], ["O", "16f", 0.1491, 0.0153, 0.3291]], "relaxed_in": "r²SCAN", "starting_structure": "a measured one from the Crystallography Open Database", "slab": {"atoms": 112, "thickness_A": 20.5, "surface_cell": {"a": 6.47, "b": 12.94, "gamma": 90.0}}}, "ground_state": {"method": "r²SCAN", "program": "dft", "energy_above_hull_meV_per_atom": 0, "magnetic_order": "none"}, "notes_on_the_results": {"notes": ["As cut, the slab has an electric field inside, from a polar cut or from charge that passes between its sides, and it wasn't relaxed. Another termination of this face needn't have one. Such a field tilts a slab's levels, and makes its energy depend on its thickness. So its figures are unreliable, and none is given as a value.", "The cut breaks 9.5 Au–O (2.01 Å) and 9.5 Ba–O (2.76 to 2.77 Å) bonds per nm², for the two new faces together."], "on_the_method": {"known_error": "None applies, since it gives no value."}}, "run_times": {"this_property": ["The learned potential PET-OMat, first guess at the structure, which DFT may not use (14 atoms): 8 s on 4 vCPUs (Intel Xeon).", "The learned potential PET-OMat, screening and relaxations of candidate slabs, 3 runs (at most 128 atoms): from 83 s (1 face) to 6.6 min (12 faces) on 16 vCPUs (Intel Xeon), summing to 11 min.", "r²SCAN relaxation in a fixed cell, 10 runs (cell with vacuum): from 62 s (56 atoms, 6 k-points, 11 steps) to 9.3 min (112 atoms, 18 k-points, 7 steps) on 16 vCPUs (AMD EPYC), summing to 34 min.", "r²SCAN single point, 24 runs: from 10 s (28 atoms, 30 k-points) to 10 min (112 atoms, 45 k-points, cell with vacuum) on 16 vCPUs (AMD EPYC), summing to 55 min.", "r²SCAN single point (14 atoms, 60 k-points): 14 s on 4 vCPUs (AMD EPYC).", "r²SCAN single point with band energies, 3 runs (bands at 17 k-points, cell with vacuum): from 96 s (84 atoms, 6 k-points) to 7.6 min (140 atoms, 32 k-points) on 16 vCPUs (AMD EPYC), summing to 13 min.", "r²SCAN single point with band energies, 2 runs (14 atoms, bands at 1 k-point): 7 s (32 k-points) and 9 s (4×4×4 k-mesh) on 4 vCPUs (AMD EPYC).", "HSE06 single point with band energies (14 atoms, 4×4×4 k-mesh, bands at 2 k-points): 23 s on 16 vCPUs (AMD EPYC).", "HSE06 single point, 2 runs (84 atoms, 6 k-points, cell with vacuum): 1.8 to 4.7 h each on 32 vCPUs (AMD EPYC).", "HSE06 single point, unfinished (56 atoms, 4 k-points, cell with vacuum): 5.0 h on 16 vCPUs (AMD EPYC).", "HSE06 single point, unfinished (84 atoms, 8 k-points, cell with vacuum): 5.0 h on 32 vCPUs (AMD EPYC).", "Together these used 478 vCPU-hours.", "These runs were for 6 cuts of its faces together."]}}